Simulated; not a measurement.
{"formula": "CuSi", "space_group": "Immm", "property": "relaxed structure and formation energy", "method": {"name": "r²SCAN", "program": "dft", "known_error": "On alloys and other crystals with few anions or none in our tests, it missed measured formation enthalpies by 0.05 eV per atom and volumes by 1.5% on average. Its competing phases and elements may have used one too. Put on one zero, their energies agreed within 0.13 meV per atom in nine of ten, but about one magnetic run in fifty ended in another state."}, "notes": ["A learned potential took the relaxation's first steps, and DFT finished it. No distortion of lower symmetry was looked for, except any that an order of spins or orbitals brings, so the crystal may be unstable against one.", "The hull is built from a list of measured and predicted phases of these elements, in the same method. Most of those were relaxed by a learned potential and then loosely by DFT, which in a few left the potential's cell as it was.", "In our tests the cohesive energies of 22 transition metals missed by 0.4 eV per atom on average, and a compound carries its elements' errors in proportion.", "The states at the Fermi level are averaged over about 0.1 eV.", "The formation energy is relative to fcc Cu and diamond Si."], "values": {"formation_energy_eV_per_atom": 0.076, "energy_above_hull_meV_per_atom": 127, "cohesive_energy_eV_per_atom": 4.2, "band_gap_eV": 0.0, "states_at_fermi_level_per_eV_per_atom": 0.24, "unenhanced_sommerfeld_coefficient_mJ_per_K2_per_mol_of_atoms": 0.56, "density_g_per_cm3": 5.51, "volume_Å3_per_atom": 13.81, "magnetic_order": "none", "dimensions_of_bonding": 3, "is_polar": false, "nearest_neighbours_Å": {"Si–Si": 2.4, "Cu–Si": 2.43}, "neighbours": {"Cu": "5 Si (4 at 2.43 and 1 at 2.65 Å) and 6 Cu (2 at 2.51 and 4 at 2.76 Å)", "Si": "3 Si (1 at 2.40 and 2 at 2.51 Å) and 5 Cu (4 at 2.43 and 1 at 2.65 Å)"}, "lowest_mixture_of_other_formulas": [{"formula": "Cu4Si", "space_group": "P2_13", "share_of_atoms": 0.625, "formation_energy_eV_per_atom": -0.081, "structure_is_from": "our own calculations"}, {"formula": "Si", "share_of_atoms": 0.375}], "energy_above_that_mixture_meV_per_atom": 127}, "structure": {"cell": {"a": 2.512, "b": 3.641, "c": 12.084}, "sites": [["Cu", "4i", 0, 0, 0.1817], ["Si", "4i", 0, 0, 0.4007]], "relaxed_in": "r²SCAN", "before_relaxation": {"source": "a calculated one from the Alexandria database", "space_group": "Immm", "cell": {"a": 2.53, "b": 3.694, "c": 12.198}, "sites": [["Cu", "4i", 0, 0, 0.1807], ["Si", "4i", 0, 0, 0.4004]]}}, "notes_on_the_results": {"notes": ["Another structure of this formula, one built by analogy with a form of CuSn, in space group P6_3/mmc, lies 58 meV per atom above the crystal.", "No lower state came from starting with parallel spins."]}, "run_times": {"relaxation_and_ground_state": ["The learned potential PET-MAD, first guess at the structure, which DFT may not use (4 atoms): 10 s on 4 vCPUs (AMD EPYC).", "r²SCAN single point, 4 runs (4 atoms): from 6 s (560 k-points, light settings) to 9 s (200 k-points, spin-polarised) on 4 vCPUs (AMD EPYC), summing to 29 s.", "r²SCAN relaxation (4 atoms, 768 k-points, 6 steps): 13 s on 4 vCPUs (AMD EPYC).", "r²SCAN relaxation (4 atoms, 3,840 k-points, 10 steps): 25 s on 16 vCPUs (AMD EPYC).", "r²SCAN single point with band energies (4 atoms, 972 k-points, bands at 591 k-points): 12 s on 4 vCPUs (AMD EPYC).", "Together these used 11 vCPU-minutes."]}}